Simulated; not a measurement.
{"material": "amorphous SiO₂/largely crystalline HfO₂ with an oxide layer of 75% Gd and 25% Zr", "family": "dipole layers between amorphous silica and largely crystalline hafnia", "design": {"dopant": "Zr", "codopant": "Gd", "share": 75}, "added_cations_1e14_per_cm2": {"Gd": 5.44, "Zr": 1.81}, "method": "Learned potentials made this structure. NEP89 quenched the two films, and PET-MAD relaxed them, and then, with every mass set to 25 u, melted the middle of the stack at 5000 K, held it at 3200 K for 4.5 ps, cooled it to 1400 K in 9 ps and then to 100 K, and relaxed it. r²SCAN in VASP at 420 eV (PAW, Γ point, dipole correction) then relaxed it for up to 12 steps, towards 0.12 eV/Å. Atoms tagged 0 stayed where the potentials put them, and those tagged 2 moved as one body. A threshold shift is the vacuum step of a blank, which is the same stack with a layer of HfO₂, less this stack's. The learned potential is poor for open 4f shells, so it melted Y in place of Gd, and only the DFT relaxation tells the two apart. There Gd is trivalent, with its 4f electrons held in the core, so their levels are left out of the gap. Our DFT code has no PAW file of Eu, Gd or Yb with 4f in the core, so VASP calculated these cells. The undoped ones are our DFT code's.", "check_against_measurements": "This method missed its check: for six elements, differences between mean shifts were 0.32 V off, where 0.25 was allowed and predicting no change gives 0.44. That supports a large change's direction, and not its size. The other quantities are unchecked. Measured with Gd alone, in other stacks: about −0.35 V from a cap of unknown dose, though +0.11 V without the gate's silicon overlayer (Caraveo-Frescas et al., Applied Physics Letters, 2012). No measured shift was compared for Zr.", "limits": "There is no silicon channel, gate metal or fixed charge, and the layer was put at the interface by hand. The potentials have no explicit long-range electrostatics. PET-MAD's energies favour large dipoles more than r²SCAN's do, so it probably exaggerates differences between layers. The slab's free faces can set its gap. The melt's height is fixed by an assumed volume for each oxide, which the added thickness mostly repeats.", "note": "This is one small glass. Its step scatters from glass to glass by 0.6 to 1.2 V, depending on the layer, so only the mean of many is a prediction. A state's shares are of its weight inside VASP's PAW spheres, and another division would give other shares.", "zero_of_the_shifts": "The blank only adds HfO₂ to HfO₂, which should shift nothing, yet its vacuum step lies 0.26 ± 0.05 V from that of the stack with no layer, for an unknown cause. So the zero of these shifts is unsure by about that much, and those from the blank were mostly more negative than the measured ones. This layer's mean shift is negative from the blank and positive from the stack with no layer, so the calculation doesn't show which way it moves a threshold.", "threshold_shift_of_all_cells_V": {"mean": -0.244, "standard_error": 0.07, "cells": 128, "mean_from_the_stack_with_no_layer": 0.021}, "r2SCAN": {"vacuum_step_hafnia_less_silica_eV": -0.952, "slab_gap_eV": 3.963, "highest_filled_state_shares": {"Si": 0.0, "O": 0.92, "Hf": 0.07, "Gd": 0.01, "Zr": 0.0}, "lowest_empty_state_shares": {"Si": 0.0, "O": 0.21, "Hf": 0.78, "Gd": 0.0, "Zr": 0.0}, "threshold_shift_V": -0.576, "largest_force_left_eV_per_angstrom": 0.171, "dopants": {"Gd": {"effective_coordination_number": 5.34, "oxygen_bond_angstrom": 2.291, "share_of_its_oxygens_on_Si": 0.5, "share_of_its_oxygens_on_Hf": 0.61}, "Zr": {"effective_coordination_number": 4.65, "oxygen_bond_angstrom": 2.039, "share_of_its_oxygens_on_Si": 0.22, "share_of_its_oxygens_on_Hf": 0.67}}, "Si_O_Si_bridges": 41, "oxygens_on_one_Si": 14, "O_O_bonds": 0}, "structure_from_the_learned_potentials": {"cell_angstrom": [10.5, 10.5, 29.0], "elements": "Si O O O O O O O O O Si O Si O O Si Si Si O O O O Si O O O O O Si O O Si O O O Si Si O O O O O O O O Si O Si O O Si Si Si O Si Si Si Si O O Si O O Si O O O Si O O Si O O O Hf Hf Hf O O Hf Hf O O O O Hf O O O Hf O O Hf O O O Hf O O Hf Hf Hf O Hf O O O O Hf O Hf O O O Hf Hf O O O O Hf O Hf O Hf O O O O Hf O O O O O O O Hf O O O O Hf Hf O O O Gd O Gd Gd Gd O O Zr O Zr O O O O O Gd O Gd", "tags": "101111111000101100001001001001001111110001001000101111111000110011000111211211111111222211121212121221211221222221112122212122121222112111211222111111111111111111111", "positions_angstrom": [[5.478, 4.868, 11.984], [1.604, 3.578, 8.576], [8.967, 1.711, 9.543], [0.51, 2.934, 10.819], [6.977, 5.467, 11.838], [8.066, 9.778, 9.884], [6.91, 0.272, 12.19], [4.635, 5.536, 10.793], [5.463, 9.406, 10.496], [5.848, 6.997, 8.939], [1.526, 3.075, 7.043], [8.261, 9.441, 5.312], [9.828, 0.486, 15.399], [1.726, 1.472, 6.978], [9.367, 6.347, 12.14], [9.618, 5.495, 13.51], [8.939, 3.014, 5.958], [4.393, 4.19, 6.985], [9.164, 0.213, 7.435], [5.529, 4.785, 5.927], [4.5, 1.354, 10.182], [5.599, 0.946, 6.141], [9.341, 0.075, 5.818], [8.937, 6.34, 14.71], [7.541, 5.536, 7.496], [2.897, 3.779, 6.38], [0.795, 8.826, 17.633], [0.413, 10.182, 5.556], [8.28, 0.438, 8.756], [2.309, 7.352, 12.009], [4.138, 5.215, 8.218], [7.196, 8.347, 5.944], [1.419, 5.434, 10.41], [7.361, 8.123, 11.776], [0.507, 0.283, 10.032], [10.128, 1.509, 10.646], [1.4, 9.551, 9.441], [3.623, 1.415, 12.722], [1.435, 9.415, 7.796], [3.192, 10.084, 5.908], [8.231, 4.339, 5.255], [9.63, 1.422, 12.167], [5.116, 2.912, 7.681], [6.744, 0.899, 8.47], [8.277, 6.668, 9.767], [7.1, 5.345, 5.937], [7.702, 2.66, 6.982], [7.386, 6.855, 8.44], [2.854, 9.849, 10.092], [7.171, 6.848, 5.257], [1.685, 3.868, 10.14], [4.487, 6.266, 9.365], [4.131, 2.26, 11.468], [4.792, 5.181, 13.42], [4.361, 10.298, 9.73], [7.985, 6.684, 11.374], [6.969, 9.582, 11.126], [1.708, 10.411, 6.539], [7.702, 8.119, 7.474], [9.097, 1.572, 5.166], [1.087, 8.838, 16.023], [6.129, 2.738, 14.946], [4.488, 10.1, 8.136], [6.295, 1.896, 7.279], [0.851, 8.108, 9.949], [7.791, 7.662, 17.27], [5.653, 8.899, 5.962], [4.717, 10.113, 6.527], [10.487, 3.394, 6.469], [2.975, 3.348, 10.986], [1.919, 7.008, 10.521], [3.195, 7.198, 9.499], [4.71, 5.822, 23.833], [7.331, 1.454, 17.615], [8.873, 2.72, 17.716], [6.149, 9.325, 22.307], [1.769, 3.9, 19.494], [10.14, 9.397, 15.428], [0.673, 9.008, 20.204], [9.058, 4.749, 20.12], [7.4, 7.92, 19.232], [0.058, 6.166, 17.334], [6.3, 2.425, 20.256], [7.686, 4.295, 18.659], [2.268, 5.824, 23.782], [0.898, 2.324, 22.301], [9.961, 9.324, 23.833], [5.034, 0.575, 22.015], [8.453, 9.59, 19.088], [5.565, 1.507, 16.64], [10.194, 3.734, 18.937], [10.283, 7.574, 22.019], [7.127, 0.634, 19.551], [5.035, 7.573, 22.02], [8.983, 6.643, 19.547], [10.284, 4.075, 22.017], [1.838, 1.77, 16.305], [2.268, 2.325, 23.775], [3.7, 3.186, 19.618], [8.815, 4.073, 23.41], [6.152, 2.324, 22.312], [0.692, 7.347, 19.026], [9.961, 5.824, 23.833], [4.159, 7.716, 19.833], [1.821, 3.704, 17.494], [5.034, 4.073, 22.019], [2.31, 0.572, 21.82], [0.717, 5.314, 13.873], [0.9, 5.825, 22.307], [2.268, 9.328, 23.78], [3.562, 4.072, 23.407], [7.519, 2.327, 23.789], [7.562, 4.07, 21.826], [8.908, 1.646, 19.549], [5.548, 3.995, 19.307], [1.363, 5.132, 16.02], [7.562, 0.58, 21.826], [3.717, 1.683, 15.779], [7.561, 7.574, 21.825], [4.709, 9.323, 23.831], [3.562, 0.572, 23.405], [10.162, 1.164, 16.948], [6.149, 5.823, 22.309], [5.635, 10.247, 15.752], [3.563, 7.572, 23.408], [7.519, 9.328, 23.78], [6.2, 9.294, 20.245], [2.312, 4.076, 21.821], [2.116, 0.924, 18.193], [8.814, 7.574, 23.409], [9.963, 2.323, 23.83], [10.283, 0.574, 22.015], [9.304, 4.017, 16.276], [3.334, 5.414, 15.717], [4.71, 2.322, 23.834], [1.26, 2.146, 20.233], [2.63, 6.759, 19.006], [3.346, 0.942, 19.696], [7.519, 5.825, 23.782], [0.562, 1.227, 14.633], [0.676, 5.564, 20.236], [2.312, 7.574, 21.825], [0.899, 9.324, 22.305], [8.815, 0.574, 23.41], [1.657, 3.366, 15.07], [4.407, 8.244, 14.457], [5.768, 5.886, 20.13], [0.036, 0.211, 19.092], [5.387, 7.836, 18.272], [3.043, 6.755, 13.854], [7.624, 2.001, 13.251], [3.922, 10.379, 14.339], [5.051, 0.863, 18.581], [5.484, 3.215, 11.823], [5.154, 4.46, 15.458], [6.457, 5.828, 15.896], [8.574, 5.896, 16.56], [9.117, 3.936, 13.32], [2.186, 10.013, 15.688], [1.544, 7.398, 15.442], [5.269, 3.617, 17.365], [8.408, 0.95, 14.912], [5.842, 8.072, 16.152], [3.463, 9.488, 19.924], [0.588, 2.926, 13.236]]}, "structure_after_r2SCAN": {"cell_angstrom": [10.5, 10.5, 29.0], "elements": "Si O O O O O O O O O Si O Si O O Si Si Si O O O O Si O O O O O Si O O Si O O O Si Si O O O O O O O O Si O Si O O Si Si Si O Si Si Si Si O O Si O O Si O O O Si O O Si O O O Hf Hf Hf O O Hf Hf O O O O Hf O O O Hf O O Hf O O O Hf O O Hf Hf Hf O Hf O O O O Hf O Hf O O O Hf Hf O O O O Hf O Hf O Hf O O O O Hf O O O O O O O Hf O O O O Hf Hf O O O Gd O Gd Gd Gd O O Zr O Zr O O O O O Gd O Gd", "tags": "101111111000101100001001001001001111110001001000101111111000110011000111211211111111222211121212121221211221222221112122212122121222112111211222111111111111111111111", "positions_angstrom": [[5.609, 4.797, 11.906], [1.604, 3.578, 8.576], [8.952, 1.692, 9.584], [0.483, 2.961, 10.748], [7.119, 5.344, 11.724], [8.084, 9.744, 9.853], [7.014, 0.176, 12.219], [4.682, 5.574, 10.832], [5.505, 9.389, 10.522], [5.848, 6.997, 8.939], [1.526, 3.075, 7.043], [8.261, 9.441, 5.312], [10.133, 0.271, 15.35], [1.726, 1.472, 6.978], [9.524, 6.213, 12.057], [10.024, 5.317, 13.352], [8.939, 3.014, 5.958], [4.393, 4.19, 6.985], [9.164, 0.213, 7.435], [5.529, 4.785, 5.927], [4.457, 1.307, 10.198], [5.599, 0.946, 6.141], [9.341, 0.075, 5.818], [9.461, 6.158, 14.63], [7.541, 5.536, 7.496], [2.897, 3.779, 6.38], [1.027, 8.55, 17.621], [0.413, 10.182, 5.556], [8.28, 0.438, 8.756], [2.338, 7.435, 11.992], [4.138, 5.215, 8.218], [7.196, 8.347, 5.944], [1.407, 5.481, 10.392], [7.462, 8.028, 11.737], [0.588, 0.349, 9.897], [10.196, 1.502, 10.596], [1.424, 9.548, 9.424], [3.452, 1.566, 12.709], [1.435, 9.415, 7.796], [3.192, 10.084, 5.908], [8.231, 4.339, 5.255], [9.882, 1.26, 12.141], [5.116, 2.912, 7.681], [6.744, 0.899, 8.47], [8.34, 6.645, 9.716], [7.1, 5.345, 5.937], [7.702, 2.66, 6.982], [7.386, 6.855, 8.44], [2.881, 9.782, 10.096], [7.171, 6.848, 5.257], [1.644, 3.922, 10.119], [4.49, 6.264, 9.374], [4.094, 2.293, 11.42], [5.025, 5.04, 13.392], [4.384, 10.251, 9.738], [8.127, 6.592, 11.334], [7.041, 9.507, 11.128], [1.708, 10.411, 6.539], [7.702, 8.119, 7.474], [9.097, 1.572, 5.166], [1.36, 8.609, 16.021], [6.319, 2.505, 14.89], [4.488, 10.1, 8.136], [6.295, 1.896, 7.279], [0.834, 8.132, 9.949], [7.995, 7.473, 17.194], [5.653, 8.899, 5.962], [4.717, 10.113, 6.527], [10.487, 3.394, 6.469], [2.944, 3.396, 10.953], [1.914, 7.048, 10.523], [3.194, 7.187, 9.494], [4.897, 5.517, 23.77], [7.512, 1.137, 17.543], [8.991, 2.459, 17.68], [6.335, 9.02, 22.244], [1.962, 3.604, 19.477], [10.424, 9.177, 15.417], [0.852, 8.709, 20.167], [9.263, 4.428, 20.064], [7.615, 7.652, 19.146], [0.316, 5.877, 17.288], [6.404, 2.07, 20.218], [7.82, 3.879, 18.811], [2.455, 5.519, 23.719], [1.085, 2.02, 22.238], [10.147, 9.019, 23.77], [5.221, 0.27, 21.952], [8.64, 9.323, 19.049], [5.74, 1.301, 16.583], [10.39, 3.459, 18.818], [10.47, 7.27, 21.956], [7.305, 0.347, 19.491], [5.222, 7.268, 21.957], [9.132, 6.307, 19.443], [10.471, 3.77, 21.954], [2.048, 1.623, 16.35], [2.455, 2.02, 23.712], [3.882, 2.866, 19.583], [9.001, 3.768, 23.347], [6.338, 2.019, 22.248], [0.918, 7.067, 18.987], [10.147, 5.519, 23.77], [4.394, 7.437, 19.774], [2.164, 3.549, 17.503], [5.221, 3.768, 21.956], [2.496, 0.267, 21.756], [1.155, 5.172, 13.607], [1.086, 5.52, 22.244], [2.455, 9.023, 23.717], [3.749, 3.767, 23.344], [7.706, 2.022, 23.726], [7.749, 3.765, 21.763], [9.038, 1.39, 19.522], [5.732, 3.702, 19.288], [1.732, 5.001, 16.043], [7.748, 0.275, 21.763], [3.887, 1.539, 15.741], [7.748, 7.269, 21.762], [4.896, 9.018, 23.768], [3.749, 0.268, 23.342], [10.395, 0.998, 16.894], [6.335, 5.518, 22.246], [5.786, 10.088, 15.638], [3.75, 7.268, 23.346], [7.706, 9.023, 23.717], [6.382, 8.982, 20.187], [2.499, 3.771, 21.758], [2.326, 0.711, 18.174], [9.0, 7.269, 23.346], [10.149, 2.018, 23.767], [10.47, 0.269, 21.952], [9.004, 3.794, 16.257], [3.656, 5.213, 15.664], [4.896, 2.017, 23.77], [1.394, 1.868, 20.197], [2.845, 6.519, 18.938], [3.596, 0.654, 19.635], [7.706, 5.52, 23.719], [0.9, 0.977, 14.596], [0.886, 5.282, 20.18], [2.498, 7.269, 21.762], [1.086, 9.019, 22.242], [9.001, 0.269, 23.347], [1.617, 3.24, 15.179], [4.553, 8.108, 14.337], [5.882, 5.589, 20.084], [0.233, -0.024, 19.084], [5.603, 7.55, 18.212], [3.238, 6.55, 13.678], [7.93, 1.883, 13.271], [4.05, 10.24, 14.226], [5.232, 0.574, 18.478], [5.483, 3.174, 11.673], [5.468, 4.284, 15.41], [6.758, 5.698, 15.714], [8.85, 5.771, 16.415], [9.516, 3.767, 13.24], [2.465, 9.775, 15.722], [1.835, 7.168, 15.438], [5.512, 3.413, 17.324], [8.705, 0.702, 14.85], [5.985, 7.89, 16.061], [3.676, 9.203, 19.848], [1.075, 2.651, 13.135]]}, "run_times": ["melt and quench of 2 cells with the learned potential PET-MAD, 64 runs (165 atoms): 2,067 to 12,737 s each on 4 vCPUs (AMD EPYC, Intel Xeon).", "r²SCAN relaxation in VASP, 128 runs (165 atoms): 1,001 to 4,158 s each on 16 vCPUs (AMD EPYC, Intel Xeon).", "HSE06 single point in VASP, 4 runs (165 atoms): 1,374 to 1,859 s each on 16 vCPUs (AMD EPYC, Intel Xeon)."]}